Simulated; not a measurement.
{"formula": "Pr3TaO7", "space_group": "Cmcm", "property": "infrared spectrum", "method": {"name": "r²SCAN, from the harmonic vibrations at Γ and the Born charges", "program": "our DFT code", "known_error": "In our tests of r²SCAN on 200 measured infrared and Raman lines of 41 crystals, half of the frequencies were within 1.6% and nine in ten within 7%, soft ones worst, but no intensity was compared with a measurement; none of those tests used our PAW files with 4f in the core."}, "notes": ["By symmetry, the optical modes are 8Ag + 8B1g + 5B2g + 6B3g, seen in Raman spectra alone; 9B1u + 11B2u + 9B3u, seen in infrared spectra alone; and 7Au, seen in neither.", "Only a few kinds of bond are examined in naming a mode's motion, so it may also stretch others.", "The lines are at their harmonic, transverse frequencies, and a negative one is imaginary. Stability away from Γ wasn't calculated. Intensities are areas, averaged over directions and for a mole of the formula as it's written. A relative one has the largest as 100, and is null where symmetry forbids the line. Brackets give the direction of the field that is absorbed. Only the main shares of the kinetic energy are given.", "The values leave out spin–orbit coupling.", "The remaining notes are on the crystal's structure and ground state.", "A real form can lie above another if it is made at high pressure or temperature. DFT can also misrank two forms, as r²SCAN puts rutile above anatase, and hcp Co above bcc.", "Pr is calculated as trivalent, with its 4f electrons held in the core, so their moment and levels are left out. Its PAW file is pslibrary's, regenerated with an added f projector that was set by agreement with VASP.", "Pr's filled 4f level can really lie above the anions' bands, and narrow the gap greatly.", "The gap in r²SCAN is usually too narrow, unless a real 4f level lies inside it.", "The ground state's values with spin–orbit coupling are our DFT code's without it, plus the changes that VASP finds in r²SCAN, since our DFT code can't add it with our PAW files that hold 4f electrons in the core."], "caution": "Some of these results are doubtful; see the notes after them.", "values": {"infrared_active_lines": 29, "strongest_line_cm-1": null, "as_calculated_for_the_unstable_structure": {"strongest_line_cm-1": 220, "its_intensity_km_per_mol": 2330, "total_intensity_km_per_mol": 12926, "highest_polar_longitudinal_frequency_cm-1": 700, "lines": [{"frequency_cm-1": -66, "symmetry": "B1u (∥ c)", "relative_intensity": 2, "raman_active": false, "kinetic_energy": "Pr 87%"}, {"frequency_cm-1": -61, "symmetry": "B2u (∥ b)", "relative_intensity": 30, "raman_active": false, "kinetic_energy": "Pr 71%, O 26%"}, {"frequency_cm-1": 74, "symmetry": "Au", "relative_intensity": null, "raman_active": false, "kinetic_energy": "Pr 85%"}, {"frequency_cm-1": 78, "symmetry": "B3u (∥ a)", "relative_intensity": 0, "raman_active": false, "kinetic_energy": "Pr 66%, Ta 26%"}, {"frequency_cm-1": 86, "symmetry": "B1u (∥ c)", "relative_intensity": 4, "raman_active": false, "kinetic_energy": "Ta 56%, Pr 34%"}, {"frequency_cm-1": 91, "symmetry": "Ag", "relative_intensity": null, "raman_active": true, "kinetic_energy": "Pr 95%"}, {"frequency_cm-1": 94, "symmetry": "B2u (∥ b)", "relative_intensity": 14, "raman_active": false, "kinetic_energy": "Pr 82%"}, {"frequency_cm-1": 96, "symmetry": "Au", "relative_intensity": null, "raman_active": false, "kinetic_energy": "Pr 72%, O 17%"}, {"frequency_cm-1": 113, "symmetry": "B1u (∥ c)", "relative_intensity": 0, "raman_active": false, "kinetic_energy": "Ta 59%, O 23%, Pr 18%"}, {"frequency_cm-1": 115, "symmetry": "B2g", "relative_intensity": null, "raman_active": true, "kinetic_energy": "O 68%, Pr 32%"}, {"frequency_cm-1": 122, "symmetry": "B1g", "relative_intensity": null, "raman_active": true, "kinetic_energy": "O 86%"}, {"frequency_cm-1": 122, "symmetry": "B1u (∥ c)", "relative_intensity": 0, "raman_active": false, "kinetic_energy": "Pr 72%, Ta 24%"}, {"frequency_cm-1": 127, "symmetry": "B1g", "relative_intensity": null, "raman_active": true, "kinetic_energy": "Pr 94%"}, {"frequency_cm-1": 128, "symmetry": "B2u (∥ b)", "relative_intensity": 4, "raman_active": false, "kinetic_energy": "Pr 54%, Ta 36%"}, {"frequency_cm-1": 132, "symmetry": "Ag", "relative_intensity": null, "raman_active": true, "kinetic_energy": "Pr 97%"}, {"frequency_cm-1": 153, "symmetry": "Au", "relative_intensity": null, "raman_active": false, "kinetic_energy": "Ta 43%, Pr 29%, O 28%"}, {"frequency_cm-1": 153, "symmetry": "B3u (∥ a)", "relative_intensity": 34, "raman_active": false, "kinetic_energy": "Pr 55%, O 37%"}, {"frequency_cm-1": 172, "symmetry": "B2g", "relative_intensity": null, "raman_active": true, "kinetic_energy": "Pr 67%, O 33%"}, {"frequency_cm-1": 177, "symmetry": "B3g", "relative_intensity": null, "raman_active": true, "kinetic_energy": "Pr 95%"}, {"frequency_cm-1": 183, "symmetry": "B3u (∥ a)", "relative_intensity": 1, "raman_active": false, "kinetic_energy": "Pr 52%, O 39%"}, {"frequency_cm-1": 191, "symmetry": "B1g", "relative_intensity": null, "raman_active": true, "kinetic_energy": "Pr 80%, O 20%"}, {"frequency_cm-1": 192, "symmetry": "B2u (∥ b)", "relative_intensity": 0, "raman_active": false, "kinetic_energy": "Pr 80%"}, {"frequency_cm-1": 218, "symmetry": "B2u (∥ b)", "relative_intensity": 4, "raman_active": false, "kinetic_energy": "Ta 67%, Pr 19%"}, {"frequency_cm-1": 220, "symmetry": "B1u (∥ c)", "relative_intensity": 100, "raman_active": false, "kinetic_energy": "O 65%, Pr 19%, Ta 16%"}, {"frequency_cm-1": 223, "symmetry": "Au", "relative_intensity": null, "raman_active": false, "kinetic_energy": "O 63%, Ta 28%"}, {"frequency_cm-1": 242, "symmetry": "B1g", "relative_intensity": null, "raman_active": true, "kinetic_energy": "O 99%"}, {"frequency_cm-1": 248, "symmetry": "Ag", "relative_intensity": null, "raman_active": true, "kinetic_energy": "O 98%"}, {"frequency_cm-1": 249, "symmetry": "B2u (∥ b)", "relative_intensity": 9, "raman_active": false, "kinetic_energy": "O 72%, Pr 17%"}, {"frequency_cm-1": 274, "symmetry": "B3u (∥ a)", "relative_intensity": 13, "raman_active": false, "kinetic_energy": "O 65%, Pr 33%"}, {"frequency_cm-1": 278, "symmetry": "B1u (∥ c)", "relative_intensity": 21, "raman_active": false, "kinetic_energy": "O 85%"}, {"frequency_cm-1": 290, "symmetry": "B3u (∥ a)", "relative_intensity": 65, "raman_active": false, "kinetic_energy": "O 75%, Pr 20%"}, {"frequency_cm-1": 292, "symmetry": "Au", "relative_intensity": null, "raman_active": false, "kinetic_energy": "O 90%"}, {"frequency_cm-1": 322, "symmetry": "B3u (∥ a)", "relative_intensity": 31, "raman_active": false, "kinetic_energy": "O 74%, Ta 18%"}, {"frequency_cm-1": 325, "symmetry": "Au", "relative_intensity": null, "raman_active": false, "kinetic_energy": "O 97%"}, {"frequency_cm-1": 325, "symmetry": "B1u (∥ c)", "relative_intensity": 29, "raman_active": false, "kinetic_energy": "O 89%"}, {"frequency_cm-1": 334, "symmetry": "B2u (∥ b)", "relative_intensity": 75, "raman_active": false, "kinetic_energy": "O 58%, Ta 29%"}, {"frequency_cm-1": 334, "symmetry": "B3g", "relative_intensity": null, "raman_active": true, "kinetic_energy": "O 97%"}, {"frequency_cm-1": 336, "symmetry": "B2g", "relative_intensity": null, "raman_active": true, "kinetic_energy": "O 100%"}, {"frequency_cm-1": 341, "symmetry": "B3u (∥ a)", "relative_intensity": 6, "raman_active": false, "kinetic_energy": "O 89%"}, {"frequency_cm-1": 349, "symmetry": "B1g", "relative_intensity": null, "raman_active": true, "kinetic_energy": "O 89%"}, {"frequency_cm-1": 382, "symmetry": "Ag", "relative_intensity": null, "raman_active": true, "kinetic_energy": "O 100%"}, {"frequency_cm-1": 383, "symmetry": "B2g", "relative_intensity": null, "raman_active": true, "kinetic_energy": "O 100%"}, {"frequency_cm-1": 390, "symmetry": "B3g", "relative_intensity": null, "raman_active": true, "kinetic_energy": "O 100%"}, {"frequency_cm-1": 395, "symmetry": "Ag", "relative_intensity": null, "raman_active": true, "kinetic_energy": "O 95%"}, {"frequency_cm-1": 422, "symmetry": "B2u (∥ b)", "relative_intensity": 4, "raman_active": false, "kinetic_energy": "O 96%"}, {"frequency_cm-1": 427, "symmetry": "B1g", "relative_intensity": null, "raman_active": true, "kinetic_energy": "O 100%"}, {"frequency_cm-1": 431, "symmetry": "B2u (∥ b)", "relative_intensity": 18, "raman_active": false, "kinetic_energy": "O 94%"}, {"frequency_cm-1": 455, "symmetry": "B3g", "relative_intensity": null, "raman_active": true, "kinetic_energy": "O 99%"}, {"frequency_cm-1": 457, "symmetry": "Ag", "relative_intensity": null, "raman_active": true, "kinetic_energy": "O 99%"}, {"frequency_cm-1": 464, "symmetry": "B2u (∥ b)", "relative_intensity": 0, "raman_active": false, "kinetic_energy": "O 98%"}, {"frequency_cm-1": 469, "symmetry": "B1u (∥ c)", "relative_intensity": 9, "raman_active": false, "kinetic_energy": "O 96%", "motion": "stretches Ta–O"}, {"frequency_cm-1": 470, "symmetry": "B3u (∥ a)", "relative_intensity": 19, "raman_active": false, "kinetic_energy": "O 97%", "motion": "stretches Ta–O"}, {"frequency_cm-1": 474, "symmetry": "Au", "relative_intensity": null, "raman_active": false, "kinetic_energy": "O 96%", "motion": "stretches Ta–O"}, {"frequency_cm-1": 491, "symmetry": "B1g", "relative_intensity": null, "raman_active": true, "kinetic_energy": "O 100%"}, {"frequency_cm-1": 530, "symmetry": "Ag", "relative_intensity": null, "raman_active": true, "kinetic_energy": "O 100%"}, {"frequency_cm-1": 541, "symmetry": "B2u (∥ b)", "relative_intensity": 18, "raman_active": false, "kinetic_energy": "O 95%"}, {"frequency_cm-1": 551, "symmetry": "B3u (∥ a)", "relative_intensity": 15, "raman_active": false, "kinetic_energy": "O 99%"}, {"frequency_cm-1": 569, "symmetry": "B2g", "relative_intensity": null, "raman_active": true, "kinetic_energy": "O 100%", "motion": "stretches Ta–O"}, {"frequency_cm-1": 606, "symmetry": "B1u (∥ c)", "relative_intensity": 26, "raman_active": false, "kinetic_energy": "O 99%", "motion": "stretches Ta–O"}, {"frequency_cm-1": 615, "symmetry": "B3g", "relative_intensity": null, "raman_active": true, "kinetic_energy": "O 100%", "motion": "stretches Ta–O"}, {"frequency_cm-1": 639, "symmetry": "B1g", "relative_intensity": null, "raman_active": true, "kinetic_energy": "O 100%", "motion": "stretches Ta–O"}, {"frequency_cm-1": 728, "symmetry": "Ag", "relative_intensity": null, "raman_active": true, "kinetic_energy": "O 100%", "motion": "stretches Ta–O"}, {"frequency_cm-1": 857, "symmetry": "B3g", "relative_intensity": null, "raman_active": true, "kinetic_energy": "O 100%", "motion": "stretches Ta–O"}]}}, "structure": {"cell": {"a": 11.088, "b": 7.55, "c": 7.718}, "sites": [["Pr", "4a", 0, 0, 0], ["Pr", "8g", 0.2256, 0.2989, 0.25], ["Ta", "4b", 0, 0.5, 0], ["O", "4c", 0, 0.4327, 0.25], ["O", "8g", 0.1308, 0.0241, 0.25], ["O", "16h", 0.1251, 0.3148, 0.535]], "relaxed_in": "r²SCAN", "starting_structure": "a calculated one from the Materials Project"}, "ground_state": {"method": "r²SCAN", "program": "our DFT code", "energy_above_hull_meV_per_atom": 6, "magnetic_order_without_4f_moments": "none"}, "notes_on_the_results": {"notes": ["No line or strength counts as a value, since the structure is unstable.", "The Born charges, as means over directions and each element's atoms, are 4.18 for Pr, 6.88 for Ta and −2.77 for O. A line's dipole needn't follow from the mean Born charges, since their principal values run from −5.25 to −1.55 for O.", "An imaginary frequency means that in r²SCAN the crystal would distort along that vibration. Moving the atoms along the vibration at 66i cm⁻¹ would lower the space group to Cmc2_1.", "The remaining notes are on the crystal's structure and ground state.", "The crystal lies 6 meV per atom above another structure of this formula, one built by analogy with a form of Nd₃TaO₇, in space group Pnma."]}, "run_times": {"this_property": ["Our DFT code, r²SCAN DFPT Γ-point phonons, permittivity and Born charges with their ground state (22 atoms, 36 k-points, 192-point k-mesh for the field's response in a reduced basis): 9.1 min on 16 vCPUs (AMD EPYC)."]}}